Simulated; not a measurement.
{"material": "amorphous Al₄₉Si₂₈Hf₂₃ oxynitride with 43% N", "nominal_atomic_percent": {"Al": 20.05, "Hf": 9.41, "N": 25.41, "O": 33.68, "Si": 11.45}, "how_its_cells_were_made": "The learned potential PET-MAD-S 1.6 cooled 6 melts of about 100 atoms (starting temperature 3700 to 4400 K) at 81 to 96 K/ps, with its pressure corrected to DFT's, to 45% of their starting temperature, and then to 300 K in a few ps. VASP, in r²SCAN+rVV10 without spin, then relaxed each glass's atoms and volume at 0 K. Springs kept the hot anions from pairing. So fast a quench leaves more disorder than a real glass has, and the composition may really crystallise or unmix.", "cell": "Number 3 of 6. One cell's values scatter about the glass's.", "atoms_in_the_cell": {"Al": 20, "Hf": 9, "N": 26, "O": 33, "Si": 12}, "structure": {"method": "A learned potential's quench, last relaxed in r²SCAN+rVV10 by our DFT code.", "cubic_cell_side_angstrom": 10.411, "positions_angstrom": {"Al": [[4.87, 9.56, 7.62], [3.76, 8.15, 9.35], [1.26, 2.57, 9.76], [0.65, 7.25, 2.97], [6.69, 1.14, 8.06], [6.23, 4.88, 3.75], [9.08, 3.28, 0.88], [0.17, 2.18, 6.98], [7.93, 7.12, 3.8], [3.12, 8.12, 5.0], [9.6, 8.4, 8.63], [4.57, 3.01, 4.79], [6.53, 9.82, 10.38], [3.26, 2.83, 1.92], [9.17, 1.08, 4.76], [2.64, 5.57, 4.14], [7.48, 2.6, 5.73], [1.45, 9.82, 7.96], [1.06, 7.0, 10.18], [2.97, 7.16, 1.61]], "Hf": [[9.08, 9.34, 2.36], [6.36, 6.79, 9.1], [2.8, 0.77, 4.13], [4.31, 6.12, 6.64], [3.82, 4.88, 9.78], [3.26, 2.11, 7.57], [9.73, 4.62, 4.73], [6.38, 9.39, 5.12], [1.68, 10.22, 0.78]], "N": [[2.43, 8.26, 0.14], [4.38, 6.13, 0.93], [9.33, 2.78, 5.56], [4.92, 1.14, 8.56], [7.1, 6.79, 0.58], [4.47, 2.96, 0.46], [5.2, 0.38, 0.83], [4.22, 6.54, 8.59], [4.32, 4.01, 7.64], [1.86, 1.55, 2.08], [2.34, 6.37, 6.03], [1.26, 6.23, 1.4], [2.6, 1.22, 9.78], [10.05, 1.97, 10.41], [6.69, 5.56, 7.2], [9.74, 5.84, 6.48], [4.76, 8.2, 6.01], [2.01, 9.54, 5.11], [9.15, 7.11, 2.37], [5.56, 8.73, 9.21], [6.04, 4.56, 9.63], [10.28, 3.58, 2.4], [0.47, 8.29, 7.15], [2.78, 7.26, 3.41], [0.03, 9.92, 9.29], [3.83, 1.67, 5.75]], "O": [[4.18, 2.26, 3.27], [6.29, 3.45, 4.82], [9.78, 10.22, 5.7], [4.31, 4.87, 4.66], [7.64, 7.51, 5.56], [1.27, 6.22, 8.62], [7.43, 0.99, 4.99], [5.31, 8.42, 1.75], [1.46, 0.94, 7.13], [6.88, 2.79, 7.41], [1.14, 2.01, 4.46], [6.19, 6.63, 3.24], [7.68, 0.47, 9.36], [1.3, 3.17, 8.05], [2.55, 4.28, 2.73], [7.61, 8.95, 3.62], [9.72, 7.38, 10.12], [3.13, 9.27, 8.07], [6.12, 4.36, 2.11], [8.12, 7.54, 8.08], [9.12, 4.97, 0.42], [10.26, 8.07, 4.38], [1.9, 3.92, 0.36], [7.43, 2.69, 0.71], [5.05, 10.11, 3.77], [0.59, 9.03, 1.98], [9.63, 0.97, 3.04], [0.83, 5.57, 3.93], [9.21, 1.56, 7.87], [6.42, 10.2, 6.96], [3.13, 9.89, 2.28], [7.99, 5.29, 4.21], [7.98, 9.46, 0.85]], "Si": [[4.74, 9.88, 2.17], [6.02, 4.14, 7.96], [0.9, 6.57, 7.04], [0.44, 9.05, 5.52], [8.76, 6.5, 0.84], [5.77, 6.85, 1.64], [8.13, 6.49, 6.75], [6.11, 3.6, 0.7], [1.2, 4.6, 1.8], [0.52, 2.07, 2.92], [4.31, 1.36, 10.15], [9.35, 0.87, 9.33]]}}, "density": {"method": "The volume that VASP's r²SCAN+rVV10 gave after the learned potential's quench.", "known_error": "It was 4% from the measured density (root mean square) in 45 oxide glasses and dense films.", "g_per_cm3": 4.97}, "thermal_conductivity": {"method": "Calculated by the harmonic theory of Allen and Feldman, in r²SCAN+rVV10 without spin, by our plane-wave PAW DFT code. That relaxed the cell's atoms again at its volume, to 0.003 eV/Å, and found its force constants by perturbation theory, at 500 eV and Γ. They were interpolated to 4×4×4 wavevectors, with the long-ranged forces of the Born charges. A mode's diffusivity sums its couplings to the others by the heat flux, and we gave that sum's delta function a Gaussian's standard deviation of 1.5 meV, which is four spacings of the lower half of the modes. The modes have Bose–Einstein statistics, and the structure is frozen at every temperature. Anharmonicity, the long free paths of sound waves, any electrons' heat and a film's interfaces are left out.", "known_error": "It usually reads low, and it failed its check on films. For about 55 bulk oxide glasses at room temperature, it gave a median 0.8 of the measured value, and 0.65 to 1.1 for eight in ten. About a quarter of those were measured as diffusivities, which we multiplied by our own heat capacities. For 19 oxide and nitride films the median was 0.8 too, but that range was 0.5 to 1.6, and it predicted the changes between one laboratory's films no better than assuming none. In–Zn and In–Ga–Zn oxides read 0.45 to 0.75, and no oxide of Hf or Zr could be checked. Other temperatures are nearly unchecked, and the cold values can be much lower still, as Si₃N₄'s was at 100 K.", "at_300_k_w_per_m_k": 1.02, "along_x_y_and_z_at_300_k_w_per_m_k": [1.02, 0.979, 1.07], "by_temperature_w_per_m_k": {"100 K": 0.396, "150 K": 0.618, "200 K": 0.792, "250 K": 0.924, "300 K": 1.02, "400 K": 1.15, "500 K": 1.23, "600 K": 1.28}}, "dielectric_response": {"method": "Perturbation theory in r²SCAN+rVV10 by our DFT code, on a shifted 2×2×2 mesh, with the ions' part from the harmonic modes at Γ. One soft mode can dominate that part in a cell.", "known_error": "These weren't themselves checked against measurements. In 356 oxide cells both constants were a median 2% above those of a method in VASP, whose static constant erred by about 25% against measured oxides. That one was 1.6 to 1.8 times too high for five of nine films with much La or Zr, and only 0.4 to 0.6 of the four highest measured constants, those of Nb₂O₅, SrTa₂O₆, LaLuO₃ and a bismuth borate.", "electronic_dielectric_constant": 4.01, "static_dielectric_constant": 13.5, "mean_born_charges_e": {"Al": 2.85, "Hf": 4.55, "N": -2.56, "O": -2.15, "Si": 3.3}}, "run_times": ["r²SCAN+rVV10 relaxation, perturbation theory with a field and Allen–Feldman sums in our DFT code (100 atoms): 459 s on 16 vCPUs (AMD EPYC)."]}